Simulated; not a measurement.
{"formula": "CoF2", "space_group": "P4_2/mnm", "property": "relaxed structure and ground state", "method": {"name": "rev-vdW-DF2", "program": "VASP 6.6.1", "in_general": "The crystal is relaxed with density functional theory in VASP, a plane-wave PAW code, using rev-vdW-DF2, a nonlocal van der Waals functional, with spin. DFT starts from a learned potential's guess (PET-MAD or PET-OMat) where that lies near the starting structure, and from the starting structure too where the guess goes far. A few collinear magnetic orders are tried wherever a moment survives, and the relaxation keeps the starting symmetry unless such an order lowers it. All this is at 0 K, for perfectly ordered crystals, without zero-point energy, spin–orbit coupling or a Hubbard U. VASP gives the energies, forces and stresses, and our own optimiser moves the atoms and the cell, with the stress corrected for the finite cutoff.", "caveats": ["This functional's exchange is a GGA's, which makes a magnetic insulator's gap far too narrow, or closes it. In our test rev-vdW-DF2 gave NiCl₂ 1.0 eV, where HSE06 gave 4.2."]}, "notes": ["This functional's exchange is a GGA's, which makes a magnetic insulator's gap far too narrow, or closes it. In our test rev-vdW-DF2 gave NiCl₂ 1.0 eV, where HSE06 gave 4.2."], "values": {"volume_Å3_per_atom": 11.69, "density_g_per_cm3": 4.59, "formation_energy_eV_per_atom": -1.775, "band_gap_eV": 0.35, "least_direct_gap_eV": 0.46, "magnetic_order": "antiferromagnetic", "net_spin_moment_μB_per_formula_unit": 0.0, "largest_atomic_spin_moment_μB": 2.5}, "structure": {"cell": {"a": 4.68, "c": 3.202}, "sites": [["Co", "2a", 0, 0, 0], ["F", "4f", 0.3028, 0.3028, 0]], "relaxed_in": "rev-vdW-DF2", "starting_structure": "a measured one from the Crystallography Open Database", "before_relaxation": {"space_group": "P4_2/mnm", "cell": {"a": 4.696, "c": 3.179}, "sites": [["Co", "2a", 0, 0, 0], ["F", "4f", 0.3034, 0.3034, 0]]}}, "measured": ["Measured at 293 K: a = 4.696 Å and c = 3.179 Å (O'Toole and Streltsov, Acta Crystallographica B, 2001; COD 2103614). The relaxed volume is the same. In the measured cell, the relaxed fractional coordinates put every atom within 0.01 Å of its measured place."], "notes_on_the_results": {"notes": ["Relaxed CoF₂: space group P4_2/mnm, 6 atoms in the primitive cell, 11.69 Å³ per atom, 4.59 g/cm³", "Neighbours: Co has 6 F (2 at 2.00 and 4 at 2.07 Å) [CoF₆ octahedron, angles 78 to 102°]. F has 3 Co (1 at 2.00 and 2 at 2.07 Å). The shortest Co–Co distance is 3.20 Å.", "Formation energy: −1.775 eV per atom, from ferromagnetic hcp Co (space group P6_3/mmc) and F₂ molecules.", "Magnetism: antiferromagnetic, with no net moment. Spins are parallel out to 3.20 Å, and opposed in all of the Co–Co pairs at 3.68 Å and in none at 4.68 Å. The spins form alternating (100) layers, 2.3 Å apart. The moments within atomic spheres, whose radii are about 0.4 of each atom's shortest bond and so grow with it, are Co ±2.50 μB.", "This is the lowest state found from 12 collinear starts. On the structure relaxed from parallel spins, rougher runs with fewer k-points give the states these energies in meV per Co, by the share of Co–Co pairs that are opposed: all at 3.23 Å, half at 3.67 Å and 3/4 at 4.66 Å, −12.4; all at 3.23 Å, half at 3.67 Å and 1/4 at 4.66 Å, −12.3; all at 3.23 Å, half at 3.67 Å and half at 4.66 Å, −12.0; half at 3.23 Å, 3/4 at 3.67 Å and none at 4.66 Å, −11.2; this order (none at 3.23 Å, all at 3.67 Å and none at 4.66 Å), −10.7; parallel, 0. With each relaxed and with the full k-points, this state lies 11.9 meV per Co below parallel spins. The order that is lowest in the list ends 0.2 meV per Co above this one. The list leaves out further states, from −10.8 up.", "Band gap (rev-vdW-DF2): 0.35 eV, indirect, from M to A. The least direct gap is 0.46 eV, at a point near k = (0.24, 0.24, 0.5). Here k is in the reciprocal axes of the conventional cell."]}, "run_times": {"this_calculation": ["VASP, rev-vdW-DF2 single point, 14 runs: from 9 s (6 atoms, 175 k-points, light settings) to 4.0 min (12 atoms, 64 k-points, spin-polarised, light settings) on 16 vCPUs, summing to 20 min.", "VASP, rev-vdW-DF2 single point, 5 runs (24 atoms, spin-polarised): from 2.2 min (32 k-points, light settings) to 12 min (96 k-points) on 32 vCPUs, summing to 26 min.", "The learned potential PET-OMat, finite-difference Hessian to precondition DFT's relaxation, 4 runs: from 13 s (6 atoms) to 16 s (24 atoms) on 4 vCPUs (AMD EPYC), summing to 57 s.", "VASP, rev-vdW-DF2 relaxation, 3 runs (spin-polarised): from 1.9 min (12 atoms, 4×4×4 k-mesh, 3 steps) to 3.4 min (6 atoms, 384 k-points, 3 steps) on 16 vCPUs (AMD EPYC), summing to 7.3 min.", "VASP, rev-vdW-DF2 relaxation (24 atoms, 32 k-points, spin-polarised, 3 steps): 13 min on 32 vCPUs (AMD EPYC).", "VASP, rev-vdW-DF2 single point with band energies (6 atoms, 384 k-points, bands at 312 k-points, spin-polarised): 75 s on 16 vCPUs (AMD EPYC).", "Together these used 29 vCPU-hours."]}}